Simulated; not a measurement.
{"material": "amorphous Al₅₂Hf₄₈ oxide", "family": "optical oxide films and glasses", "design": {"base": "Al", "second": "Hf", "second_percent": 48, "third": null, "third_percent": 0, "fourth": null, "fourth_percent": 0}, "nominal_atomic_percent": {"Al": 18.98, "Hf": 17.52, "O": 63.5}, "method": "One cell of this glass, which learned potentials quenched from the melt and DFT then relaxed. One cell's values scatter about the glass's. Springs kept the hot anions from pairing. So fast a quench leaves more disorder than a real glass has, and the composition may really crystallise or unmix. VASP then calculated the cells in r²SCAN+rVV10 at one k-point, without spin. A cell counts as relaxed if no force is over 0.15 eV/Å. A learned potential proposes how the ions follow a strain or a field, and directions in which it slides are pinned. That can leave one cell's modulus a fifth too high. The moduli are Voigt's averages, an upper bound. Neighbours are counted within 1.32 times the cation's usual distance to its three nearest anions, and their means are over the cations. The mean bond length averages each kind of bond's median. The formation energy is from the elements' crystals and molecules, whose runs had their own cutoff and k-meshes, with no correction. The electrons' responses are plain r²SCAN's. The spectrum is of independent electrons on a finer mesh, with the empty bands raised by HSE06's shift. Tauc's line is fitted where α is 30,000 to 200,000 per cm, and no gap is given where it ends well below the cells' lowest transitions. The index is at 633 nm, from ε∞ in a finite field, with that spectrum's dispersion.", "check_against_measurements": {"summary": "Against measurements on dense films and bulk glasses of oxides and oxynitrides, this method's mean error, and its root-mean-square error in a change, were: density 1% low and 5% (45 cases); Young's modulus 18% low and 21% (29 cases); index 1% high and 3% (34 cases); dielectric constant κ 3% low and 37% (76 cases); Tauc gap 13% low and 23% (31 cases, and 1 with no value). Over amorphous materials of all sorts, they were 1% high and 2% for 50 bond lengths, and 1% high and 13% for 53 coordination numbers. No formation energy or thermal conductivity was compared.", "properties": {"density": {"bar": "met", "least_change_taken_as_resolved": "12%"}, "Young's modulus": {"bar": "missed, with an error in a change of 21% (23% among films), against a bar of 11% and 64% for predicting no change", "least_change_taken_as_resolved": "26%"}, "refractive index": {"bar": "missed, with an error in a change of 4.1% among films, against a bar of 3.5% and 19% for predicting no change", "least_change_taken_as_resolved": "7%"}, "dielectric constant κ": {"bar": "missed, with an error in a change of 37% (45% among films), against a bar of 15% and 90% for predicting no change", "least_change_taken_as_resolved": "57%"}, "Tauc gap": {"bar": "missed, with an error in a change of 23%, against a bar of 9% and 39% for predicting no change", "least_change_taken_as_resolved": "26%"}, "mean bond length": {"bar": "missed, with an error in a change of 2.7% among films, against a bar of 2% and 22% for predicting no change", "least_change_taken_as_resolved": "4%"}, "mean coordination number": {"bar": "missed, with an error in a change of 13% (15% among films), against a bar of 10% and 69% for predicting no change", "least_change_taken_as_resolved": "17%"}}}, "atoms_in_the_cell": {"Al": 20, "Hf": 18, "O": 66}, "density_g_per_cm3": 6.531, "youngs_modulus_gpa": 166.499, "mean_coordination": 5.237, "mean_bond_length_angstrom": 1.965, "formation_energy_ev_per_atom": -3.484, "static_dielectric_constant": 12.308, "refractive_index": 1.887, "tauc_gap_ev": 5.957, "bulk_modulus_gpa": 148.249, "shear_modulus_gpa": 63.413, "electronic_dielectric_constant": 3.481, "hse06_gap_between_levels_at_gamma_ev": 5.616, "failures": [], "structure_from_the_learned_potential": {"cubic_cell_side_angstrom": 10.697, "positions_angstrom": {"Al": [[3.757, 6.646, 4.374], [1.426, 4.37, 0.06], [8.956, 8.235, 4.814], [7.715, 3.871, 7.106], [8.353, 0.979, 2.942], [7.204, 1.864, 9.866], [2.934, 8.677, 2.187], [7.071, 9.648, 6.777], [8.558, 6.545, 2.107], [1.794, 3.956, 5.663], [4.604, 7.921, 6.866], [5.967, 2.369, 4.877], [0.762, 9.469, 5.841], [9.574, 5.492, 9.697], [2.265, 9.916, 7.82], [8.278, 3.899, 1.435], [10.548, 9.059, 2.615], [6.738, 6.706, 10.406], [4.53, 6.165, 1.541], [9.877, 5.439, 5.822]], "Hf": [[8.917, 0.921, 5.794], [7.82, 9.59, 0.784], [10.067, 2.933, 8.287], [3.64, 3.319, 3.323], [6.645, 5.629, 4.211], [2.686, 2.866, 8.345], [1.048, 5.818, 2.803], [4.891, 4.765, 7.201], [4.037, 10.341, 4.955], [0.72, 7.938, 10.584], [0.325, 2.354, 2.898], [4.25, 8.654, 9.909], [7.906, 6.841, 7.522], [1.599, 0.735, 10.456], [4.988, 3.49, 0.228], [1.736, 6.505, 7.951], [9.509, 10.2, 8.776], [4.977, 0.374, 1.28]], "O": [[8.001, 7.222, 3.752], [5.834, 9.561, 0.229], [6.68, 5.216, 7.867], [0.969, 5.432, 6.345], [3.701, 4.608, 1.591], [2.09, 4.809, 9.055], [2.418, 7.352, 3.27], [3.312, 10.338, 0.22], [8.13, 9.667, 5.31], [2.275, 10.444, 5.931], [9.586, 8.992, 10.515], [5.7, 5.487, 0.409], [7.456, 7.575, 1.1], [3.951, 9.951, 2.89], [8.234, 8.788, 8.038], [10.641, 8.893, 4.383], [9.107, 2.814, 6.405], [7.997, 5.141, 5.673], [6.171, 3.185, 6.414], [9.096, 10.018, 2.345], [0.976, 9.738, 9.29], [2.242, 2.701, 10.386], [7.643, 5.004, 2.625], [7.034, 3.197, 0.431], [3.871, 7.704, 1.04], [5.49, 1.523, 10.272], [1.101, 3.958, 1.884], [9.949, 1.044, 4.035], [1.028, 2.95, 7.12], [4.516, 3.681, 8.974], [6.904, 0.42, 1.986], [4.411, 1.62, 4.424], [7.895, 0.45, 7.477], [9.058, 2.486, 2.134], [5.033, 5.829, 5.479], [1.301, 9.123, 1.595], [6.366, 7.915, 6.665], [3.928, 8.23, 5.252], [4.21, 2.204, 1.717], [10.53, 1.306, 9.339], [2.44, 7.689, 9.57], [0.99, 1.091, 1.629], [3.923, 9.208, 7.96], [8.159, 6.484, 9.476], [10.388, 10.51, 6.805], [3.349, 3.627, 6.512], [7.998, 2.897, 8.689], [1.287, 6.106, 0.746], [1.802, 2.739, 4.281], [2.583, 0.876, 8.502], [5.669, 7.484, 9.289], [9.13, 5.33, 0.793], [5.57, 10.383, 6.102], [5.077, 6.548, 3.137], [3.738, 6.476, 7.487], [9.331, 4.972, 7.742], [7.433, 1.538, 4.407], [5.553, 3.792, 3.823], [10.525, 4.005, 9.935], [8.124, 0.381, 10.118], [10.211, 7.329, 2.235], [1.428, 8.385, 7.053], [10.437, 5.066, 4.121], [9.443, 7.178, 6.14], [2.701, 5.072, 4.209], [0.026, 6.745, 9.131]]}}, "structure_relaxed_by_dft": {"cubic_cell_side_angstrom": 10.692, "positions_angstrom": {"Al": [[3.754, 6.647, 4.364], [1.441, 4.369, 0.067], [8.956, 8.232, 4.81], [7.708, 3.864, 7.101], [8.349, 0.972, 2.942], [7.184, 1.86, 9.854], [2.937, 8.678, 2.17], [7.07, 9.641, 6.775], [8.553, 6.539, 2.106], [1.789, 3.947, 5.669], [4.608, 7.919, 6.853], [5.959, 2.369, 4.875], [0.757, 9.464, 5.842], [9.578, 5.487, 9.694], [2.263, 9.91, 7.818], [8.269, 3.894, 1.433], [10.546, 9.06, 2.614], [6.736, 6.697, 10.399], [4.524, 6.161, 1.533], [9.878, 5.426, 5.815]], "Hf": [[8.908, 0.92, 5.79], [7.808, 9.59, 0.786], [10.056, 2.93, 8.291], [3.637, 3.321, 3.331], [6.638, 5.645, 4.213], [2.695, 2.869, 8.344], [1.052, 5.816, 2.796], [4.893, 4.764, 7.2], [4.035, 10.338, 4.952], [0.717, 7.942, 10.578], [0.317, 2.36, 2.9], [4.253, 8.656, 9.898], [7.913, 6.834, 7.52], [1.593, 0.734, 10.451], [4.973, 3.486, 0.226], [1.747, 6.503, 7.955], [9.5, 10.197, 8.776], [4.965, 0.375, 1.284]], "O": [[7.996, 7.222, 3.748], [5.831, 9.566, 0.223], [6.685, 5.214, 7.862], [0.969, 5.425, 6.35], [3.685, 4.609, 1.588], [2.107, 4.81, 9.063], [2.42, 7.352, 3.254], [3.305, 10.325, 0.227], [8.136, 9.662, 5.315], [2.271, 10.436, 5.925], [9.577, 8.996, 10.515], [5.693, 5.477, 0.399], [7.453, 7.566, 1.097], [3.951, 9.948, 2.889], [8.235, 8.782, 8.037], [10.635, 8.895, 4.381], [9.106, 2.815, 6.404], [7.994, 5.136, 5.673], [6.165, 3.182, 6.413], [9.091, 10.015, 2.346], [0.968, 9.735, 9.279], [2.26, 2.696, 10.386], [7.631, 4.998, 2.624], [7.028, 3.187, 0.428], [3.875, 7.702, 1.029], [5.471, 1.525, 10.268], [1.099, 3.951, 1.877], [9.946, 1.037, 4.037], [1.03, 2.948, 7.129], [4.521, 3.682, 8.962], [6.892, 0.419, 1.993], [4.401, 1.623, 4.425], [7.889, 0.452, 7.477], [9.051, 2.483, 2.135], [5.027, 5.838, 5.477], [1.301, 9.121, 1.589], [6.371, 7.907, 6.65], [3.922, 8.228, 5.243], [4.226, 2.208, 1.733], [10.518, 1.309, 9.358], [2.434, 7.703, 9.56], [1.009, 1.099, 1.638], [3.923, 9.202, 7.948], [8.161, 6.471, 9.475], [10.385, 10.51, 6.809], [3.348, 3.63, 6.505], [7.991, 2.891, 8.683], [1.297, 6.107, 0.746], [1.792, 2.744, 4.283], [2.579, 0.873, 8.502], [5.679, 7.486, 9.281], [9.134, 5.326, 0.797], [5.572, 10.374, 6.093], [5.077, 6.548, 3.127], [3.74, 6.479, 7.486], [9.331, 4.967, 7.743], [7.426, 1.533, 4.406], [5.548, 3.799, 3.834], [10.537, 4.006, 9.928], [8.108, 0.38, 10.113], [10.208, 7.325, 2.24], [1.421, 8.378, 7.054], [10.436, 5.043, 4.115], [9.444, 7.168, 6.126], [2.701, 5.079, 4.207], [0.029, 6.744, 9.127]]}}, "run_times": ["melt and quench on the learned potential PET-MAD-S 1.6, 6 runs (96 to 104 atoms): 3,528 to 4,464 s each on 4 vCPUs (Intel Xeon).", "r²SCAN+rVV10 relaxation in VASP, 6 runs (96 to 104 atoms): 186 to 567 s each on 16 vCPUs (AMD EPYC, Intel Xeon).", "r²SCAN response to a field in VASP, 4 runs (96 to 104 atoms): 713 to 1,488 s each on 16 vCPUs (AMD EPYC, Intel Xeon).", "r²SCAN+rVV10 force constants in VASP, 4 runs (96 to 104 atoms): 436 to 509 s each on 16 vCPUs (Intel Xeon).", "r²SCAN+rVV10 elastic constants in VASP, 6 runs (96 to 104 atoms): 634 to 1,159 s each on 16 vCPUs (AMD EPYC, Intel Xeon).", "HSE06 levels in VASP, 4 runs (96 to 104 atoms): 112 to 188 s each on 16 vCPUs (AMD EPYC, Intel Xeon).", "r²SCAN optical spectrum in VASP, 4 runs (96 to 104 atoms): 431 to 825 s each on 16 vCPUs (AMD EPYC, Intel Xeon)."]}